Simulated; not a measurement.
{"formula": "CrVO4", "space_group": "C2/m", "property": "dielectric response", "method": {"name": "r²SCAN+U (U = 1 eV on Cr and 1 eV on V) finite displacements for the vibrations and the Born charges, by forces and Berry phases, and HSE06 perturbation theory for the electronic permittivity, at 0 K, in its magnetic order", "program": "dft", "known_error": "In our tests of this method on magnetic insulators in which HSE06 gave a value, most of them with a U, the electronic permittivity was typically 5% from the measured one (12 crystals, whose mean errors reached 10%), and the static one typically 7% (15, many measured at room temperature, whose mean errors reached 21%)."}, "notes": ["Perturbation theory here doesn't take r²SCAN with spin, so the electronic permittivity is HSE06's, on the same structure.", "The indices and the reflectance, at normal incidence, hold well below the gap and above the vibrations, and the polarisability is by Clausius and Mossotti's relation. A single permittivity is a mean over directions, and the single index and the reflectance follow from the mean electronic permittivity. The principal indices are listed lowest first, and the birefringence is their spread.", "Tensors have x along a and y in the plane of a and b, and a Born tensor is that of the atom at its site's listed position, with a row for each direction of the field. An element's sites are numbered in the structure's order.", "The listed frequencies are harmonic, at Γ and transverse, with each degenerate set given once. Stability away from Γ wasn't calculated.", "The remaining notes are on the crystal's structure and ground state.", "A real form can lie above another if it is made at high pressure or temperature. DFT can also misrank two forms, as r²SCAN puts rutile above anatase, and hcp Co above bcc.", "In our tests on oxides, the gap in r²SCAN with a U missed measured ones by 0.5 eV on average, and was about as often too wide as too narrow.", "r²SCAN+U can choose the wrong magnetic order, or give one to a crystal that really has none."], "structure": {"cell": {"a": 9.802, "b": 8.846, "c": 6.821, "beta": 107.36}, "sites": [["Cr", "4g", 0, 0.1796, 0], ["Cr", "4i", 0.2024, 0, 0.3575], ["V", "4h", 0, 0.2514, 0.5], ["V", "4i", 0.2743, 0, 0.8986], ["O", "4i", 0.1395, 0, 0.0408], ["O", "4i", 0.2069, 0, 0.6401], ["O", "8j", 0.0456, 0.153, 0.2996], ["O", "8j", 0.1347, 0.3402, 0.0274], ["O", "8j", 0.1447, 0.3535, 0.6107]], "relaxed_in": "r²SCAN+U (U = 1 eV on Cr and 1 eV on V)", "starting_structure": "a measured one from the Crystallography Open Database"}, "values": {"static_permittivity": 9.7, "electronic_permittivity": 4.7, "ionic_permittivity": 5.0, "refractive_index": 2.17, "principal_refractive_indices": [2.16, 2.172, 2.174], "birefringence": 0.014, "reflectance_below_the_gap": 0.136, "electronic_polarisability_Å3_per_formula_unit": 9.31, "static_permittivity_tensor": [[9.72, 0, 0.09], [0, 9.73, 0], [0.09, 0, 9.65]], "electronic_permittivity_tensor": [[4.7, 0, 0.03], [0, 4.72, 0], [0.03, 0, 4.7]], "born_charges_e": [{"site": "Cr1", "mean": 3.95, "tensor": [[3.05, 0, 0.15], [0, 4.5, 0], [0.47, 0, 4.31]]}, {"site": "Cr2", "mean": 4.03, "tensor": [[4.44, 0, 0.48], [0, 3.93, 0], [0.24, 0, 3.73]]}, {"site": "V1", "mean": 4.3, "tensor": [[5.13, 0, -0.66], [0, 3.68, 0], [-0.35, 0, 4.1]]}, {"site": "V2", "mean": 4.19, "tensor": [[3.6, 0, 0.01], [0, 4.3, 0], [-0.08, 0, 4.67]]}, {"site": "O1", "mean": -2.53, "tensor": [[-2.98, 0, 0.69], [0, -2.15, 0], [0.78, 0, -2.47]]}, {"site": "O2", "mean": -2.02, "tensor": [[-0.94, 0, -0.17], [0, -0.82, 0], [-0.14, 0, -4.3]]}, {"site": "O3", "mean": -2.4, "tensor": [[-2.11, 1.22, 0.98], [1.08, -1.93, -0.52], [0.56, -0.47, -3.17]]}, {"site": "O4", "mean": -1.8, "tensor": [[-1.46, -1.28, -0.38], [-1.3, -3.02, -0.7], [-0.46, -0.76, -0.93]]}, {"site": "O5", "mean": -1.76, "tensor": [[-2.58, -1.39, -0.85], [-1.35, -1.77, -0.64], [-0.56, -0.39, -0.92]]}], "infrared_active_frequencies_cm-1": [132, 142, 165, 180, 231, 239, 254, 266, 267, 292, 293, 310, 330, 356, 363, 368, 369, 390, 402, 413, 435, 458, 466, 502, 508, 628, 724, 747, 868, 921, 942, 943, 946], "permittivity_that_each_adds": [0.0, 0.02, 0.02, 0.05, 0.03, 0.03, 0.27, 0.07, 0.2, 0.03, 0.04, 0.01, 0.19, 0.29, 0.09, 0.0, 0.16, 0.02, 0.17, 0.32, 0.01, 0.22, 0.1, 0.43, 0.52, 0.74, 0.16, 0.08, 0.18, 0.0, 0.02, 0.28, 0.23], "other_optical_frequencies_cm-1": [86, 111, 138, 139, 150, 155, 170, 184, 206, 224, 252, 253, 302, 316, 343, 350, 372, 378, 381, 381, 386, 404, 427, 435, 462, 473, 491, 525, 670, 678, 776, 864, 892, 900, 939, 950], "highest_polar_longitudinal_frequency_cm-1": 1043}, "measured": ["Measured on VCrO4 (Cmcm): highest zone-centre phonon 930 cm⁻¹ (powder, Raman spectroscopy)."], "ground_state": {"method": "r²SCAN+U", "program": "dft", "energy_above_hull_meV_per_atom": 12, "magnetic_order": "antiferromagnetic"}, "notes_on_the_results": {"notes": ["Of the 5.00 that the ions add to the mean permittivity, 0.74 comes from the vibration at 628 cm⁻¹ (kinetic energy 73% O and 27% V), 0.52 from that at 508 cm⁻¹ (84% O) and 0.43 from that at 502 cm⁻¹ (90% O). The lowest vibration that adds 0.1 or more is at 254 cm⁻¹ (57% O, 28% Cr and 14% V), and adds 0.27. The polar vibrations' mean frequency, weighted by what each adds and taken over inverse squares, is 413 cm⁻¹. That leaves out those under 180 cm⁻¹, which together add only 0.05.", "The lowest optical vibration's kinetic energy is 70% O and 26% Cr, and the highest one's 94% O.", "The structure's symmetry forbids piezoelectricity.", "For comparison, the crystal was relaxed again and calculated wholly in PBEsol, with a U of 2.8 eV on Cr and 2.4 eV on V. Its volume there is 0.4% smaller. That gives a mean electronic permittivity of 5.78 and a static one of 10.6, with the lowest vibration at 84 cm⁻¹. That relaxation, and any run in PBEsol with phonons or Berry phases, count in this record's times, but not in its values.", "The remaining notes are on the crystal's structure and ground state.", "The crystal lies 12 meV per atom above another structure of this formula, a measured one (COD 1537316) in space group Cmcm."]}, "run_times": {"this_property": ["r²SCAN+U finite-difference Γ-point phonons with their ground state (48 atoms, 30 k-points, spin-polarised): 86 min on 16 vCPUs (AMD EPYC).", "r²SCAN+U single point with Berry-phase polarisation, 41 runs (48 atoms, 75 k-points, spin-polarised): 7.0 to 20 min each on 16 vCPUs (AMD EPYC), summing to 10 h.", "HSE06 single point (48 atoms, 9 k-points, spin-polarised): 99 s on 16 vCPUs (AMD EPYC).", "HSE06 DFPT permittivity and Born charges with their ground state (48 atoms, 9 k-points, spin-polarised): 43 min on 32 vCPUs (AMD EPYC).", "PBEsol+U single point, 2 runs (48 atoms, spin-polarised): 23 s (24 k-points) and 36 s (72 k-points) on 16 vCPUs (AMD EPYC).", "PBEsol+U relaxation (48 atoms, 24 k-points, spin-polarised, 5 steps): 28 s on 16 vCPUs (AMD EPYC).", "PBEsol+U single point with band energies, 3 runs (48 atoms, 72 k-points, spin-polarised): from 57 s (bands at 27 k-points) to 90 s (bands at 53 k-points) on 16 vCPUs (AMD EPYC), summing to 3.6 min.", "PBEsol+U DFPT Γ-point phonons, permittivity and Born charges with their ground state (48 atoms, 30 k-points, 48-point k-mesh for the field's response in a reduced basis, spin-polarised): 2.0 h on 32 vCPUs (AMD EPYC).", "Together these used 278 vCPU-hours."]}}